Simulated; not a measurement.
{"title": "GeH₃SiH₃(g) + H* → SiH₃* + GeH₄(g), at a surface Ge atom on H-covered Ge(110)", "sort": "exchange with a surface group", "process": "epitaxy on Ge from the vapour, or its doping, pretreatment or contamination", "equation": "GeH₃SiH₃(g) + H* → SiH₃* + GeH₄(g)", "surface": "H-covered Ge(110): unreconstructed. Each dangling bond bears H. The site is a surface Ge atom. In the equation, * marks a group on the surface.", "molecules": ["germylsilane"], "series": [{"series": "exchange with a surface group, as the reaction changes (crystal: Ge; face: (110); cover of the other sites: H; at a surface Ge atom)", "what_changes": "the reaction", "here": "GeH₃SiH₃(g) + H* → SiH₃* + GeH₄(g)"}, {"series": "exchange with a surface group, as the crystal changes (reaction: GeH₃SiH₃(g) + H* → SiH₃* + GeH₄(g); face: (110); cover of the other sites: H)", "what_changes": "the crystal", "here": "Ge, at a surface Ge atom"}, {"series": "exchange with a surface group, as the face changes (reaction: GeH₃SiH₃(g) + H* → SiH₃* + GeH₄(g); crystal: Ge; cover of the other sites: H; at a surface Ge atom)", "what_changes": "the face", "here": "(110)"}], "method": {"slab": "The slab has 5 atomic layers, and was built at the bulk's r²SCAN+rVV10 lattice constants. Its lowest layer is held, as is the underside's ending of H. The top's reconstruction and cover were chosen, and weren't tested against others. For this record DFT relaxed all but the 24 held atoms of the slab's 84 (Ge₆₀H₂₄), in a periodic cell of 12.00 by 11.31 Å at 90° (1.36 nm²) that is 30 Å high.", "dft": "Plane-wave PAW DFT in our DFT code, with a cutoff of 510 eV (around which the plane waves fade out), a 2×2 mesh of k-points shifted from Γ by 0.5 and 0.5 of a step, Gaussian smearing of 0.02 eV and a dipole correction. Each gas is one molecule in a box, at the same cutoff. Structures were converged on r²SCAN+rVV10's own forces, to 0.03 eV/Å unless a doubt says otherwise, by our optimiser, in which a learned potential only chooses the next point. Each energy is then a single point with a search for lower electronic states, magnetic ones included. The values in HSE06-D3(BJ), rev-vdW-DF2, RPBE and ωB97M-V are such single points on r²SCAN+rVV10's structures, and not those methods' own minima or saddles. RPBE has no dispersion term, so can put a state that dispersion binds, as it does a large adsorbed molecule, far too high.", "search": "Paths were searched with the potential PET-MAD (PET-MAD-S 1.6, learned from r²SCAN without spin), with D3(BJ) added. From 2 choices of reacting atoms it relaxed 112 poses with the bonds half made, tried to climb from 16 of them to saddles, and drove the bonds from 10 other starts, and found 9 paths, repeats included. The choices were of these sorts: the two bonds swap partners; the molecule's Si atom gives one of its own H atoms to the leaving group, and takes the surface's. 3 of the lowest paths were then tried in DFT. The record gives one that runs downhill from the gas if there is one, and otherwise the lowest, preferring those without side reactions. Each saddle has a negative curvature in DFT, and was followed down on both sides. A lower path, or another reaction altogether, may exist. Any barrier between the gas and the path's start wasn't searched for in DFT.", "clusters": "A value “on a cluster” is the slab's in ωB97M-V, plus the named method's less ωB97M-V's on H16Ge5Si, which is cut from each structure around the reacting atoms, with H on its 7 cut bonds. A gas is its own cluster. Those runs are our DFT code's, all-electron and scalar-relativistic, with the functionals in x2c-TZVPPall with added diffuse functions, and with no counterpoise correction. CCSD(T) is on restricted Hartree–Fock orbitals, with a frozen core and frozen natural orbitals, in x2c-TZVPPall, and MP2 adds the step to x2c-QZVPPall with diffuse functions, without extrapolating. Whatever the cluster leaves out, such as most of a molecule's binding by dispersion, stays the hybrid's. As a test of the cut, the change from r²SCAN+rVV10 to ωB97M-V in the barrier differs by 0.03 eV between cluster and slab, or 1% of that value.", "zero_point_terms": "They are harmonic, from the vibrations of 15 atoms at and around the reacting bonds, with all the others held. Each is for r²SCAN+rVV10's own states, and needn't suit a method whose value is between others.", "warnings": "The optimiser's points go through the program's interface for dynamics, which can warn of a trajectory's energy whenever the search jumps to an unrelated structure. A real change of electronic state at a given structure shows against its single point, and is then listed as a doubt."}, "known_errors": ["This sort of step hasn't been checked against measurements. Where 17 of our saddles' energies from the gas were set against experiments, mostly for small molecules on silicon and metals, r²SCAN+rVV10 was off by 0.38 eV on average (70% of their mean size), and too low in 16. On the same structures the error was 0.30 eV (55%) in rev-vdW-DF2, 0.28 eV (51%) in RPBE.", "In 94 random steps of this kind, a second search with two to four times the tries found a path more than 0.1 eV lower, or one with no barrier, in 6, where barriers averaged 1.0 eV. Six slower ones hadn't ended, and neither search can find a mechanism that wasn't among its routes.", "On our structures, mostly of non-metals, VASP's single points repeated 133 of r²SCAN+rVV10's barriers to 0.008 eV on average (1% of their mean size), and 159 reaction energies to 0.012 eV (1%). A finer k-mesh moved such values by under 0.01 eV on average (under 1%), and by 0.17 eV at most.", "Energies are electronic ones, extrapolated to no smearing, with no zero-point, thermal or entropy terms and no spin–orbit coupling. They hold for this slab and coverage, and the slab's size wasn't varied for this case."], "reacting_bonds": {"site_and_mechanism": "the two bonds swap partners", "bonds_to_form": ["Si86–Ge8", "Ge85–H83"], "bonds_to_break": ["Si86–Ge85", "Ge8–H83"]}, "outcome": "One saddle was found on the path.", "values": [{"quantity": "barrier", "definition": "The energy of the saddle less that of the path's start.", "eV": {"r²SCAN+rVV10": 2.19, "CCSD(T) on a cluster": 2.58, "HSE06-D3(BJ)": 2.19, "rev-vdW-DF2": 2.0, "RPBE": 2.23, "ωB97M-V": 2.63}, "agreement": "The slab's 4 methods with dispersion span 0.63 eV, or 29% of r²SCAN+rVV10's value.", "zero_point_term_to_add_eV": {"r²SCAN+rVV10": -0.05}}, {"quantity": "saddle's energy from the gas", "definition": "The energy of the saddle less that of the reactants apart. It's negative where the saddle lies below the gas's level.", "eV": {"r²SCAN+rVV10": 1.97, "CCSD(T) on a cluster": 2.3, "HSE06-D3(BJ)": 1.82, "rev-vdW-DF2": 1.77, "RPBE": 2.38, "ωB97M-V": 2.34}, "agreement": "The slab's 4 methods with dispersion agree on the sign, and span 0.57 eV, or 29% of r²SCAN+rVV10's value. RPBE, without dispersion, has the same sign as r²SCAN+rVV10.", "zero_point_term_to_add_eV": {"r²SCAN+rVV10": -0.03}}, {"quantity": "reverse barrier", "definition": "The energy of the saddle less that of the path's end.", "eV": {"r²SCAN+rVV10": 2.33, "CCSD(T) on a cluster": 2.77, "HSE06-D3(BJ)": 2.37, "rev-vdW-DF2": 2.14, "RPBE": 2.23, "ωB97M-V": 2.79}, "agreement": "The slab's 4 methods with dispersion span 0.65 eV, or 28% of r²SCAN+rVV10's value.", "zero_point_term_to_add_eV": {"r²SCAN+rVV10": -0.05}}, {"quantity": "largest rise", "definition": "Each method's own largest rise from one state to a later one, between the reactants and the products, among the states that it calculated. In r²SCAN+rVV10 it's from the path's start to the saddle.", "eV": {"r²SCAN+rVV10": 2.19, "CCSD(T) on a cluster": 2.58, "HSE06-D3(BJ)": 2.19, "rev-vdW-DF2": 2.0, "RPBE": 2.38, "ωB97M-V": 2.63}, "agreement": "The slab's 4 methods with dispersion span 0.63 eV, or 29% of r²SCAN+rVV10's value.", "zero_point_term_to_add_eV": {"r²SCAN+rVV10": -0.05}}, {"quantity": "adsorption energy", "definition": "The energy of the path's start less that of the reactants apart. It's negative where the gas binds, before it reacts. Only places near the reacting sites were searched.", "eV": {"r²SCAN+rVV10": -0.22, "CCSD(T) on a cluster": -0.28, "HSE06-D3(BJ)": -0.36, "rev-vdW-DF2": -0.23, "RPBE": 0.15, "ωB97M-V": -0.29}, "agreement": "The slab's 4 methods with dispersion agree on the sign, and span 0.14 eV, or 64% of r²SCAN+rVV10's value. RPBE, without dispersion, has the opposite sign to r²SCAN+rVV10.", "zero_point_term_to_add_eV": {"r²SCAN+rVV10": 0.02}}, {"quantity": "reaction energy", "definition": "The energy of the products apart less that of the reactants apart. It's negative where the step releases energy. The surface after was relaxed from this path's end, and may not be in its lowest form.", "eV": {"r²SCAN+rVV10": -0.21, "CCSD(T) on a cluster": -0.27, "HSE06-D3(BJ)": -0.31, "rev-vdW-DF2": -0.22, "RPBE": 0.06, "ωB97M-V": -0.25}, "agreement": "The slab's 4 methods with dispersion agree on the sign, and span 0.10 eV, or 48% of r²SCAN+rVV10's value. RPBE, without dispersion, has the opposite sign to r²SCAN+rVV10.", "zero_point_term_to_add_eV": {"r²SCAN+rVV10": 0.0}}, {"quantity": "reaction energy before anything leaves", "definition": "The energy of the path's end less that of the reactants apart.", "eV": {"r²SCAN+rVV10": -0.37, "CCSD(T) on a cluster": -0.47, "HSE06-D3(BJ)": -0.55, "rev-vdW-DF2": -0.37, "RPBE": 0.15, "ωB97M-V": -0.44}, "agreement": "The slab's 4 methods with dispersion agree on the sign, and span 0.18 eV, or 49% of r²SCAN+rVV10's value. RPBE, without dispersion, has the opposite sign to r²SCAN+rVV10.", "zero_point_term_to_add_eV": {"r²SCAN+rVV10": 0.02}}, {"quantity": "desorption energy of what leaves", "definition": "The energy of the products apart less that of the path's end. It includes the surface's relaxation afterwards, and no barrier to it was searched for.", "eV": {"r²SCAN+rVV10": 0.16, "CCSD(T) on a cluster": 0.2, "HSE06-D3(BJ)": 0.24, "rev-vdW-DF2": 0.16, "RPBE": -0.09, "ωB97M-V": 0.2}, "agreement": "The slab's 4 methods with dispersion agree on the sign, and span 0.08 eV, or 50% of r²SCAN+rVV10's value. RPBE, without dispersion, has the opposite sign to r²SCAN+rVV10.", "zero_point_term_to_add_eV": {"r²SCAN+rVV10": -0.02}}], "rate_constants": {"about": "log₁₀ of rates in s⁻¹ over one saddle at one site, by harmonic transition-state theory. Each takes its method's energies, and r²SCAN+rVV10's quantum vibrations of the atoms that the zero-point terms cover, with those under 50 cm⁻¹ raised to that. The spread is that of the methods with dispersion. It isn't the whole error, since tunnelling, other paths, anharmonic motion and the other atoms' entropy are left out. None is given where a barrier is too low for the theory, or from a molecule that the method binds by under 3kT. They haven't been checked against measurements, and aren't rates of growth or etching.", "tables": [{"of": "From the gas over the saddle. It's for a free site and an ideal gas at 1 Torr, and holds while adsorbed molecules mostly desorb again. None is given where they would mostly fill the site.", "rates": [{"celsius": 300, "log10_per_second": {"r²SCAN+rVV10": -15.4, "CCSD(T) on a cluster": -18.3, "HSE06-D3(BJ)": -14.1, "rev-vdW-DF2": -13.6, "RPBE": -19.0, "ωB97M-V": -18.7}, "spread_in_decades": 5.1}, {"celsius": 400, "log10_per_second": {"r²SCAN+rVV10": -12.7, "CCSD(T) on a cluster": -15.2, "HSE06-D3(BJ)": -11.6, "rev-vdW-DF2": -11.2, "RPBE": -15.8, "ωB97M-V": -15.5}, "spread_in_decades": 4.3}, {"celsius": 500, "log10_per_second": {"r²SCAN+rVV10": -10.7, "CCSD(T) on a cluster": -12.9, "HSE06-D3(BJ)": -9.8, "rev-vdW-DF2": -9.4, "RPBE": -13.4, "ωB97M-V": -13.2}, "spread_in_decades": 3.8}]}, {"of": "From the path's start over the saddle. The molecule can desorb instead, so this doesn't rank gases by how readily they react.", "rates": [{"celsius": 300, "log10_per_second": {"r²SCAN+rVV10": -6.3, "CCSD(T) on a cluster": -9.7, "HSE06-D3(BJ)": -6.3, "rev-vdW-DF2": -4.6, "RPBE": null, "ωB97M-V": -10.2}, "spread_in_decades": 5.6}, {"celsius": 400, "log10_per_second": {"r²SCAN+rVV10": -3.5, "CCSD(T) on a cluster": -6.4, "HSE06-D3(BJ)": -3.4, "rev-vdW-DF2": -2.1, "RPBE": null, "ωB97M-V": -6.8}, "spread_in_decades": 4.7}, {"celsius": 500, "log10_per_second": {"r²SCAN+rVV10": null, "CCSD(T) on a cluster": -3.9, "HSE06-D3(BJ)": -1.4, "rev-vdW-DF2": -0.2, "RPBE": null, "ωB97M-V": -4.3}}]}, {"of": "Backwards from the path's end over the saddle. The molecule can desorb instead, so this doesn't rank gases by how readily they react.", "rates": [{"celsius": 300, "log10_per_second": {"r²SCAN+rVV10": null, "CCSD(T) on a cluster": -12.3, "HSE06-D3(BJ)": -8.8, "rev-vdW-DF2": null, "RPBE": null, "ωB97M-V": -12.5}}, {"celsius": 400, "log10_per_second": {"r²SCAN+rVV10": null, "CCSD(T) on a cluster": -8.7, "HSE06-D3(BJ)": -5.8, "rev-vdW-DF2": null, "RPBE": null, "ωB97M-V": -8.9}}, {"celsius": 500, "log10_per_second": {"r²SCAN+rVV10": null, "CCSD(T) on a cluster": null, "HSE06-D3(BJ)": -3.5, "rev-vdW-DF2": null, "RPBE": null, "ωB97M-V": null}}]}]}, "states": {"about": "All of these are r²SCAN+rVV10's, unless a key names another method. An atom's number is its place in the cell, and a bonded neighbour is any atom within about 1.3 times the sum of the covalent radii, which at a saddle can be a mere contact. Energies count from the surface before the step, with any arriving gas far away. An imaginary wavenumber is from DFT's curvature along a direction that the optimiser's model gave, so its size is a lower limit. Stiff vibrations are the harmonic ones above 1300 cm⁻¹, of the atoms around the reacting bonds alone. Bader's charges are left out where their basins were doubtful, and on a slab with covalent bonds between like atoms, where their signs can mislead. Löwdin's are on another scale, and are too positive by the electrons that their orbitals miss, as their mean shows. A slab's gap and edges are those of the whole thin slab at its k-points, surface states and underside included, so they aren't the material's own. Those points omit Γ, so they can overstate even the slab's gap, and serve only to compare states. Where a molecule has no bound empty level, its LUMO is a state of its box. The dipole is the whole cell's, and is positive where its positive end is on top.", "in_order": [{"state": "the surface before the step", "is": "a minimum", "lengths_Å": {"Ge8–H83": 1.54}, "stiff_vibrations_per_cm": [2039, 2040, 2044], "bonded_neighbours_Å": {"Ge8": "H83 1.54, Ge5 2.43, Ge4 2.43, Ge20 2.44", "H83": "Ge8 1.54"}, "loewdin_charges_e": {"Ge8": 0.09, "H83": -0.02, "mean of all atoms": 0.03}, "gap_eV": {"r²SCAN+rVV10": 2.12, "HSE06-D3(BJ)": 2.48}, "band_edges_from_the_vacuum_eV": {"r²SCAN+rVV10": {"highest_filled": -4.96, "lowest_empty": -2.84}, "HSE06-D3(BJ)": {"highest_filled": -5.13, "lowest_empty": -2.65}}, "dipole_e_Å": 0.01}, {"state": "the arriving gas", "is": "a molecule of GeSiH₆", "lengths_Å": {"Si86–Ge85": 2.36}, "stiff_vibrations_per_cm": [2136, 2145, 2146, 2218, 2227, 2227], "bonded_neighbours_Å": {"Ge85": "H90 1.52, H91 1.52, H92 1.52, Si86 2.36", "Si86": "H89 1.48, H87 1.48, H88 1.48, Ge85 2.36"}, "loewdin_charges_e": {"Ge85": 0.24, "Si86": 0.43, "mean of all atoms": 0.05}, "homo_lumo_gap_eV": {"r²SCAN+rVV10": 7.11, "HSE06-D3(BJ)": 7.27}}, {"state": "the path's start", "is": "a minimum", "energy_eV": -0.22, "lengths_Å": {"Si86–Ge8": 4.08, "Ge85–H83": 3.18, "Si86–Ge85": 2.37, "Ge8–H83": 1.54}, "bonded_neighbours_Å": {"Ge8": "H83 1.54, Ge20 2.43, Ge5 2.43, Ge4 2.43", "H83": "Ge8 1.54", "Ge85": "H91 1.53, H92 1.53, H90 1.53, Si86 2.37", "Si86": "H87 1.48, H89 1.49, H88 1.49, Ge85 2.37"}, "loewdin_charges_e": {"Ge8": 0.09, "H83": -0.04, "Ge85": 0.23, "Si86": 0.41, "mean of all atoms": 0.03}, "gap_eV": {"r²SCAN+rVV10": 2.12, "HSE06-D3(BJ)": 2.48}, "dipole_e_Å": 0.0}, {"state": "the saddle", "is": "a saddle", "energy_eV": 1.97, "lengths_Å": {"Si86–Ge8": 2.9, "Ge85–H83": 1.95, "Si86–Ge85": 2.73, "Ge8–H83": 2.27}, "angles_deg": {"Ge85–Si86–Ge8": 95, "H83–Ge8–Si86": 34, "Si86–Ge85–H83": 35, "Ge8–H83–Ge85": 160}, "imaginary_wavenumber_per_cm": 950, "bonded_neighbours_Å": {"Ge8": "Ge5 2.45, Ge4 2.46, Ge20 2.46, Si86 2.90", "H83": "Si86 1.61, Ge85 1.95", "Ge85": "H92 1.52, H91 1.52, H90 1.53, H83 1.95, Si86 2.73", "Si86": "H87 1.48, H88 1.48, H89 1.50, H83 1.61, Ge85 2.73, Ge8 2.90"}, "loewdin_charges_e": {"Ge8": -0.13, "H83": 0.03, "Ge85": 0.34, "Si86": 0.63, "mean of all atoms": 0.03}, "gap_eV": {"r²SCAN+rVV10": 1.69, "HSE06-D3(BJ)": 2.02}, "dipole_e_Å": 0.37}, {"state": "the path's end", "is": "a minimum", "energy_eV": -0.37, "lengths_Å": {"Si86–Ge8": 2.39, "Ge85–H83": 1.52, "Si86–Ge85": 5.04, "Ge8–H83": 5.44}, "bonded_neighbours_Å": {"Ge8": "Si86 2.39, Ge5 2.44, Ge4 2.44, Ge20 2.45", "H83": "Ge85 1.52", "Ge85": "H83 1.52, H90 1.52, H92 1.52, H91 1.52", "Si86": "H89 1.48, H87 1.49, H88 1.49, Ge8 2.39"}, "loewdin_charges_e": {"Ge8": -0.03, "H83": -0.05, "Ge85": 0.37, "Si86": 0.42, "mean of all atoms": 0.03}, "gap_eV": {"r²SCAN+rVV10": 2.1, "HSE06-D3(BJ)": 2.46}, "dipole_e_Å": 0.01}, {"state": "the surface after the step", "is": "a minimum", "lengths_Å": {"Si86–Ge8": 2.39}, "stiff_vibrations_per_cm": [2032, 2038, 2197, 2209, 2235], "bonded_neighbours_Å": {"Ge8": "Si86 2.39, Ge4 2.44, Ge5 2.44, Ge20 2.45", "Si86": "H89 1.48, H87 1.49, H88 1.49, Ge8 2.39"}, "loewdin_charges_e": {"Ge8": -0.03, "Si86": 0.43, "mean of all atoms": 0.03}, "gap_eV": {"r²SCAN+rVV10": 2.1, "HSE06-D3(BJ)": 2.46}, "band_edges_from_the_vacuum_eV": {"r²SCAN+rVV10": {"highest_filled": -4.96, "lowest_empty": -2.86}, "HSE06-D3(BJ)": {"highest_filled": -5.13, "lowest_empty": -2.68}}, "dipole_e_Å": 0.0}, {"state": "the leaving gas", "is": "a molecule of GeH₄", "lengths_Å": {"Ge85–H83": 1.52}, "stiff_vibrations_per_cm": [2165, 2174, 2175, 2175], "bonded_neighbours_Å": {"H83": "Ge85 1.52", "Ge85": "H90 1.52, H83 1.52, H91 1.52, H92 1.52"}, "loewdin_charges_e": {"H83": -0.04, "Ge85": 0.39, "mean of all atoms": 0.04}, "homo_lumo_gap_eV": {"r²SCAN+rVV10": 8.5, "HSE06-D3(BJ)": 8.66}}]}, "structures": {"about": "Positions in Å of the reacting groups and the atoms that hold them, with the vacuum along +z. The slab is periodic in its plane, so two bonded atoms may be printed a cell apart. The minima and saddles are r²SCAN+rVV10's.", "the path's start": "Ge4 2.00 4.26 15.20; Ge5 6.00 4.27 15.20; Ge8 4.00 5.65 15.17; Ge20 4.00 7.07 13.20; H83 4.00 6.58 16.39; Ge85 5.12 7.17 19.31; Si86 2.99 6.18 19.08; H87 2.12 6.96 18.17; H88 3.12 4.79 18.55; H89 2.33 6.12 20.42; H90 5.81 6.67 20.57; H91 6.02 6.84 18.12; H92 5.01 8.69 19.40", "the saddle": "Ge4 2.04 4.28 15.19; Ge5 5.97 4.28 15.21; Ge8 4.01 5.74 15.37; Ge20 4.00 7.05 13.28; H83 4.58 6.78 17.30; Ge85 5.67 7.43 18.78; Si86 3.24 6.38 18.09; H87 2.07 6.93 17.38; H88 3.37 4.91 18.23; H89 3.11 6.92 19.48; H90 5.70 6.52 20.00; H91 6.95 7.36 17.96; H92 5.27 8.85 19.16", "the path's end": "Ge4 2.00 4.25 15.17; Ge5 5.98 4.26 15.19; Ge8 3.99 5.66 15.24; Ge20 4.00 7.08 13.25; H83 7.06 8.43 18.77; Ge85 7.34 9.87 19.17; Si86 3.87 6.68 17.40; H87 2.46 6.60 17.88; H88 4.73 5.89 18.31; H89 4.30 8.10 17.44; H90 7.35 9.99 20.69; H91 8.69 10.30 18.62; H92 6.26 10.78 18.60"}, "run_times": ["relaxations with the learned potential PET-MAD and D3(BJ) (84 atoms): 24 s on 8 vCPUs (AMD EPYC).", "search for the step's paths with the learned potential PET-MAD and D3(BJ) (92 atoms): 2,203 s on 16 vCPUs (Intel Xeon).", "r²SCAN+rVV10 relaxation in our DFT code, with the learned potential PET-MAD choosing the steps, 5 runs (84 to 92 atoms): 74 to 154 s each on 16 vCPUs (AMD EPYC, Intel Xeon).", "r²SCAN+rVV10 single point in our DFT code, with a search for lower electronic states, 8 runs (84 to 92 atoms): 133 to 337 s each on 16 vCPUs (AMD EPYC, AMD EPYC 9755, Intel Xeon, Intel Xeon Platinum 8375C).", "r²SCAN+rVV10 relaxation of a molecule in our DFT code, with the learned potential PET-MAD choosing the steps, 2 runs (5 to 8 atoms): 19 to 26 s each on 8 vCPUs (AMD EPYC, Intel Xeon).", "r²SCAN+rVV10 single point of a molecule in our DFT code, with a search for lower electronic states, 2 runs (5 to 8 atoms): 21 to 33 s each on 8 vCPUs (AMD EPYC, Intel Xeon).", "r²SCAN+rVV10 search for saddles and their ends in our DFT code, with the learned potential PET-MAD choosing the steps (92 atoms): 2,394 s on 16 vCPUs (Intel Xeon).", "rev-vdW-DF2 single point of a molecule in our DFT code, with a search for lower electronic states, 2 runs (5 to 8 atoms): 15 to 23 s each on 8 vCPUs (AMD EPYC 9755, Intel Xeon).", "RPBE single point of a molecule in our DFT code, with a search for lower electronic states, 2 runs (5 to 8 atoms): 7 to 13 s each on 8 vCPUs (AMD EPYC 9755, Intel Xeon).", "HSE06-D3(BJ) single point of a molecule in our DFT code, with a search for lower electronic states, 2 runs (5 to 8 atoms): 16 to 26 s each on 8 vCPUs (AMD EPYC 9755, Intel Xeon).", "ωB97M-V single point of a molecule in our DFT code, with a search for lower electronic states, 2 runs (5 to 8 atoms): 75 to 136 s each on 8 vCPUs (Intel Xeon).", "rev-vdW-DF2 single point in our DFT code, with a search for lower electronic states (84 atoms): 78 s on 16 vCPUs (AMD EPYC).", "RPBE single point in our DFT code, with a search for lower electronic states (84 atoms): 113 s on 16 vCPUs (AMD EPYC).", "HSE06-D3(BJ) single point in our DFT code, with a search for lower electronic states (84 atoms): 20 s on one H200.", "ωB97M-V single point in our DFT code, with a search for lower electronic states (84 atoms): 64 s on one H200.", "rev-vdW-DF2 single points on 4 structures in our DFT code, with a search for lower electronic states (92 atoms): 797 s on 16 vCPUs (Intel Xeon).", "RPBE single points on 4 structures in our DFT code, with a search for lower electronic states (92 atoms): 756 s on 16 vCPUs (Intel Xeon).", "HSE06-D3(BJ) single points on 4 structures in our DFT code, with a search for lower electronic states (92 atoms): 109 s on one H100.", "ωB97M-V single points on 4 structures in our DFT code, with a search for lower electronic states (92 atoms): 297 s on one H100.", "r²SCAN+rVV10 force constants by finite differences in our DFT code, 5 runs (84 to 92 atoms): 544 to 3,992 s each on 16 vCPUs (AMD EPYC, Intel Xeon).", "r²SCAN+rVV10 force constants by finite differences in our DFT code, 2 runs (5 to 8 atoms): 91 to 204 s each on 8 vCPUs (AMD EPYC 9755, Intel Xeon).", "single points of a molecule or a capped cluster in HSE06-D3(BJ), ωB97M-V, r²SCAN+rVV10, in a triple-zeta basis, in our DFT code, 7 runs (5 to 22 atoms): 7 to 42 s each on 8 vCPUs (AMD EPYC, Intel Xeon).", "CCSD(T) of a molecule or a capped cluster in a triple-zeta basis, with MP2 in a quadruple-zeta one, in our DFT code, 2 runs (14 to 17 atoms): 37 to 67 s each on 16 vCPUs (AMD EPYC).", "CCSD(T) of a molecule or a capped cluster in a triple-zeta basis, with MP2 in a quadruple-zeta one, in our DFT code, 2 runs (5 to 8 atoms): 19 to 27 s each on 8 vCPUs (Intel Xeon).", "CCSD(T) of a molecule or a capped cluster in a triple-zeta basis, with MP2 in a quadruple-zeta one, in our DFT code, 3 runs (22 atoms): 91 to 108 s each on 32 vCPUs (AMD EPYC 9755, Intel Xeon)."]}